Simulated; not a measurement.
{"formula": "La12Rh2Ir5", "space_group": "C2/m", "property": "orbital make-up of the electronic states", "method": {"name": "r²SCAN, with Löwdin's projections of the states", "program": "our DFT code", "known_error": "In our tests on 61 crystals, our DFT code and VASP agreed within 0.05 eV on a centre and 1 point on a share nine times in ten, but another choice of orbitals often changes a share by 10 to 60% of itself, and typically moves a centre by 0.1 eV, or by 0.3 for an early metal's d and 0.7 for a metal's p."}, "notes": ["Our DFT code projects the states on free atoms' orbitals, made orthogonal by Löwdin's method, and our own script averages over energy, so counts and shares are approximate.", "A shell's centre is the mean energy of the middle 80% of its filled states, over all its element's atoms, and its marks are the means around their 10% and 90% points. Its count includes its share of the bonds, so a formally empty shell has one too.", "Energies are from the Fermi level, and states are counted down to −12 eV, or −17 for La 5d. A shell may have gaps between its marks, so its centre is a mean and needn't be a level. Weight in a distant band can pull a mark far out, and the centre too.", "Densities of states are of both spins, and are converged to about 5%, except beside narrow peaks and in dips. Those at the Fermi level are averaged over about 0.1 eV, so beside a steep edge they take in its tail.", "The rest of the states lies in shells that aren't named, such as most elements' outer s, or in no orbital, as between the atoms. Most metals' empty p shells aren't projected on, so their neighbours' counts and shares take in part of that weight.", "The d shell of La is wide enough to take in part of the neighbours' states, so its weight in the filled states and at the Fermi level can be too high.", "The f shell of La is empty in the free atom, so its count is mixed in from other states, and its weight in the filled states and at the Fermi level depends much on the projection.", "These states are calculated without spin–orbit coupling, which would split Ir 5d."], "values": {"filled_shells": {"La 5d": {"electrons_per_atom": 2.1, "centre_eV": -2.11, "lower_mark_eV": -3.6, "upper_mark_eV": -0.3}, "La 4f": {"electrons_per_atom": 0.2, "centre_eV": -2.17, "lower_mark_eV": -3.2, "upper_mark_eV": -0.4}, "Rh 4d": {"electrons_per_atom": 8.3, "centre_eV": -2.64, "lower_mark_eV": -3.3, "upper_mark_eV": -2.0}, "Ir 5d": {"electrons_per_atom": 8.0, "centre_eV": -2.62, "lower_mark_eV": -3.4, "upper_mark_eV": -2.0}}, "states_at_the_fermi_level_per_eV_per_atom": 0.78, "mean_states_per_eV_per_atom_in_ranges_from_the_fermi_level": {"−1.5 to 0 eV": 0.55, "−0.3 to 0 eV": 0.67, "0 to 0.3 eV": 0.87, "0 to 1.5 eV": 1.11}, "shares_at_the_fermi_level_percent": {"La 5d": 68, "La 4f": 6, "Ir 5d": 6, "Rh 4d": 2, "the rest": 19}, "states_at_the_fermi_level_per_eV_per_atom_of_its_element": {"La 5d": 0.84, "La 4f": 0.074, "Rh 4d": 0.13, "Ir 5d": 0.17}}, "structure": {"cell": {"a": 15.443, "b": 7.838, "c": 10.077, "beta": 107.48}, "sites": [["La", "4i", 0.0751, 0, 0.8256], ["La", "4i", 0.4771, 0, 0.1782], ["La", "8j", 0.1337, 0.2476, 0.5183], ["La", "8j", 0.1862, 0.2577, 0.1428], ["Rh", "4g", 0, 0.2101, 0], ["Ir", "2c", 0, 0, 0.5], ["Ir", "4i", 0.2795, 0, 0.0511], ["Ir", "4i", 0.3002, 0, 0.6262]], "relaxed_in": "r²SCAN", "starting_structure": "a calculated one from the Alexandria database"}, "ground_state": {"method": "r²SCAN", "program": "our DFT code", "energy_above_hull_meV_per_atom": 67, "magnetic_order": "none"}, "notes_on_the_results": {"notes": ["Within 1.5 eV of the Fermi level the density of states, per eV and atom and averaged over about 0.1 eV, is highest (1.54) at the upper end of that range. Within 1.5 eV of the Fermi level it is lowest (0.29) at −1.25 eV."]}, "run_times": {"this_property": ["Our DFT code, r²SCAN single point with density of states (19 atoms, 100 k-points, 700-point k-mesh for the density of states): 10 min on 16 vCPUs (Intel Xeon)."]}}